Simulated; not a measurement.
{"formula": "C16H14ClNO", "space_group": "P2_1", "property": "orbital make-up of the electronic states", "method": {"name": "r²SCAN+rVV10, with Löwdin's projections of the states", "program": "our DFT code", "known_error": "In our tests on 61 crystals, our DFT code and VASP agreed within 0.05 eV on a centre and 1 point on a share nine times in ten, but another choice of orbitals often changes a share by 10 to 60% of itself, and typically moves a centre by 0.1 eV, or by 0.3 for an early metal's d and 0.7 for a metal's p."}, "notes": ["Our DFT code projects the states on free atoms' orbitals, made orthogonal by Löwdin's method, and our own script averages over energy, so counts and shares are approximate.", "A shell's centre is the mean energy of the middle 80% of its filled states, over all its element's atoms, and its marks are the means around their 10% and 90% points. Its count includes its share of the bonds, so a formally empty shell has one too.", "What a shell has below the lowest energy that is counted, as in the 2s bands of N, O and F, is left out, so its count can be short.", "Energies are from the valence-band top, and states are counted down to −12 eV. A shell may have gaps between its marks, so its centre is a mean and needn't be a level. Weight in a distant band can pull a mark far out, and the centre too.", "The shares of the highest filled and the lowest empty state are means over any states that are degenerate with them. Those within 0.3 eV can differ, since a flatter band nearby can outweigh that state.", "The rest of the states lies in shells that aren't named, such as most elements' outer s, or in no orbital, as between the atoms.", "The remaining notes are on the crystal's structure and ground state.", "In a crystal of molecules, the gap in r²SCAN+rVV10 was typically 35 to 45% narrower than by G₀W₀ in our tests."], "structure": {"cell": {"a": 8.823, "b": 7.358, "c": 9.788, "beta": 100.88}, "sites": [["C", "2a", 0.0251, 0, 0.2781], ["C", "2a", 0.0348, 0.6902, 0.6861], ["C", "2a", 0.0359, 0.484, 0.8785], ["C", "2a", 0.0941, 0.3271, 0.3482], ["C", "2a", 0.1091, 0.4721, 0.2601], ["C", "2a", 0.1839, 0.3747, 0.9163], ["C", "2a", 0.2063, 0.3109, 0.4689], ["C", "2a", 0.2314, 0.5933, 0.2901], ["C", "2a", 0.2919, 0.6537, 0.8213], ["C", "2a", 0.3153, 0.4773, 0.8746], ["C", "2a", 0.3267, 0.4342, 0.5033], ["C", "2a", 0.3397, 0.5759, 0.4124], ["C", "2a", 0.4099, 0.7495, 0.7774], ["C", "2a", 0.4178, -0.0005, 0.151], ["C", "2a", 0.4448, 0.1717, 0.2097], ["C", "2a", 0.4627, 0.4024, 0.889], ["H", "2a", 0.0183, 0.3916, 0.664], ["H", "2a", 0.0228, 0.4878, 0.1664], ["H", "2a", 0.0507, 0.9376, 0.0634], ["H", "2a", 0.0978, 0.6811, 0.6001], ["H", "2a", 0.1508, 0.9955, 0.3029], ["H", "2a", 0.1709, 0.2416, 0.8655], ["H", "2a", 0.2084, 0.3493, 0.0284], ["H", "2a", 0.2416, 0.7006, 0.2168], ["H", "2a", 0.303, 0.9416, 0.1347], ["H", "2a", 0.3524, 0.2473, 0.2422], ["H", "2a", 0.3884, 0.8859, 0.7367], ["H", "2a", 0.4083, 0.4193, 0.6002], ["H", "2a", 0.4344, 0.6713, 0.4382], ["H", "2a", 0.4832, 0.2665, 0.9318], ["O", "2a", 0.0726, 0.6702, 0.9216], ["N", "2a", 0.1449, 0.7424, 0.813], ["Cl", "2a", 0.1975, 0.1294, 0.5821]], "relaxed_in": "r²SCAN+rVV10", "starting_structure": "a measured one from the Crystallography Open Database"}, "values": {"filled_shells": {"C 2p": {"electrons_per_atom": 2.8, "centre_eV": -4.62, "lower_mark_eV": -9.1, "upper_mark_eV": -0.9}, "H 1s": {"electrons_per_atom": 0.7, "centre_eV": -5.43, "lower_mark_eV": -9.5, "upper_mark_eV": -2.7}, "O 2p": {"electrons_per_atom": 4.3, "centre_eV": -3.77, "lower_mark_eV": -8.7, "upper_mark_eV": -0.9}, "N 2p": {"electrons_per_atom": 3.2, "centre_eV": -4.28, "lower_mark_eV": -9.8, "upper_mark_eV": 0.0}, "Cl 3p": {"electrons_per_atom": 5.1, "centre_eV": -3.28, "lower_mark_eV": -6.5, "upper_mark_eV": -1.4}}, "shares_within_0.3_eV_of_the_valence_band_top_percent": {"C 2p": 53, "N 2p": 30, "O 2p": 9, "H 1s": 2, "the rest": 6}, "shares_within_0.3_eV_of_the_conduction_band_bottom_percent": {"C 2p": 87, "H 1s": 2, "Cl 3p": 1, "the rest": 8}, "shares_of_the_highest_filled_state_percent": {"C 2p": 55, "N 2p": 27, "O 2p": 10, "H 1s": 2, "the rest": 5}, "shares_of_the_lowest_empty_state_percent": {"C 2p": 86, "H 1s": 2, "Cl 3p": 1, "the rest": 10}}, "ground_state": {"method": "r²SCAN+rVV10", "program": "our DFT code", "energy_above_hull_meV_per_atom": 270, "magnetic_order": "none"}, "run_times": {"this_property": ["Our DFT code, r²SCAN+rVV10 single point with density of states (66 atoms, 36 k-points, 336-point k-mesh for the density of states): 3.1 min on 16 vCPUs (AMD EPYC)."]}}